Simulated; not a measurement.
{"fragment": "Ru(cyclo[C(C(CH3)2)CHCHC(CH3)CHCH])", "formula": "RuC10H13", "face": "Ru(0001)", "about": "Part of a network of reactions for the thermal atomic layer deposition of Ru on itself. The slab was cut from the crystal at rev-vdW-DF2's lattice (a = 2.711, c = 4.276 Å), and is 6.4 Å thick, with its lowest 50% of atoms held. In rev-vdW-DF2's tests of this slab with Cl, CO and an adatom, a finer k-mesh than the energies' moved an energy of adsorption by up to 0.01 eV (0.5%), a wider cell (where the site was the same) by 0.01 eV (0.6%), and more held layers by 0.07 eV (3.3%), where the percentages are of those energies' mean size.", "method": "Plane-wave PAW DFT. rev-vdW-DF2 made the structures and vibrations, from starts that learned potentials proposed, and r²SCAN+rVV10, optB88-vdW and RPBE are single points on those structures. optB88-vdW is close kin to rev-vdW-DF2, so their agreement shows little, and RPBE has no dispersion, so it binds large fragments too weakly. A star marks what is adsorbed. Each fragment is alone in its cell on a clean face, where a film that grows is crowded and rough. Energies are electronic, with no zero-point energy unless they say so. The slab is Ru100, with its lowest 50 atoms held, in a cell of 1.59 nm² by 25 Å, with a dipole correction. Its k-mesh is 2×2 shifted for structures and 3×3 shifted for energies, which are extrapolated from a Gaussian smearing of 0.2 eV. Each energy had a search for lower electronic states. rev-vdW-DF2's also tested for a magnet, and the other methods have spin only where it found one. Free molecules and solids were relaxed in rev-vdW-DF2 too, in cells and meshes of their own, and each method has one cutoff for them and the slab. Atoms count as bonded within 1.22 times the sum of their covalent radii plus 0.1 Å, and hollows of different stacking aren't told apart. Wavenumbers are with the slab held still, so by the reduced mass the stretch of a bond to one of its atoms is too low, by up to about half where that atom is much the lighter.", "search": "The learned potential PET-MAD relaxed 112 starts, which were made by docking it at random sites. It then tried 96 changes to the lowest. Another learned potential relaxed 144 more starts. DFT relaxed 4 of the proposed structures.", "known_errors": ["Against 9 binding energies of H, O and small molecules on Ru, Rh and Ir, derived from measurements, the mean absolute error was 0.33 eV (29% of the mean size) in rev-vdW-DF2, 0.49 (43%) in r²SCAN+rVV10, 0.33 (29%) in optB88-vdW and 0.29 (25%) in RPBE. In rev-vdW-DF2, all of them were too strong. RPBE's error is mostly that of NH₃ and two alkanes, which it binds too weakly or not at all. In rev-vdW-DF2, 7 differences between them of over 0.2 eV (0.61 on average) were 25% off, and 100% had the right sign. So rev-vdW-DF2 missed our pass mark (0.2 eV and 25%, with differences under 50% off and 85% right in sign). Trends between faces are barely tested. No measured case had a halogen, a precursor or a large ligand, or was on Mo or a compound.", "In all 26 whole reactions that were checked against tabulated enthalpies (of metal halides, carbonyls and RuO₄), all four methods put the way from the gaseous precursor to the film too far uphill, by a mean 1.6 to 1.9 eV a molecule (47% to 57% of the mean size). Their spread doesn't show this error, and how it's shared among the steps is unknown.", "A random 75 early fragments were searched again, about three times as hard and from another seed. In rev-vdW-DF2 that found a state over 0.1 eV lower (3% of a mean formation energy) in 6 of them, by at most 0.8 eV. The larger ones among them had had about 50 to 65 starts on PET-MAD, where later ones have 112."], "first_starts_that_became_something_else_on_PET-MAD": {"Ru([CH3][C]12[CH][CH][C]([CH][CH]1)[C]2([CH3])[CH3])*": 4}, "formation_energy_eV": {"reaction": "Ru(solid) + 10 CH4(g) → Ru(cyclo[C(C(CH3)2)CHCHC(CH3)CHCH])* + 13.5 H2(g)", "rev-vdW-DF2": 7.65, "r²SCAN+rVV10": 8.45, "optB88-vdW": 7.73, "RPBE": 11.54, "range": "3.89 eV, 44% of their mean size (0.80 eV without RPBE)", "signs": "agree"}, "in_rev-vdW-DF2": {"bonded": "Ru to 3 Ru; C to 1 Ru (×5)", "bonds_to_the_slab_Å": {"Ru1–Ru(s)": [2.38, 2.39, 2.5], "C6–Ru(s)": [2.14], "C7–Ru(s)": [2.48], "C9–Ru(s)": [2.18], "C21–Ru(s)": [2.18], "C23–Ru(s)": [2.48]}, "own_bonds_Å": {"C2–C6": 1.51, "C6–C7": 1.45, "C7–C9": 1.45, "C9–C11": 1.45, "Ru1–C12": 2.14, "C11–C12": 1.49, "C12–C13": 1.53, "C12–C17": 1.53, "C11–C21": 1.45, "C6–C23": 1.45, "C21–C23": 1.45}, "bader_charge_e": -0.36, "bader_charges_e": {"Ru1": 0.12, "C2": 0.03, "C6": -0.07, "C7": -0.13, "C9": -0.12, "C11": -0.05, "C12": -0.12, "C13": -0.01, "C17": -0.01, "C21": -0.12, "C23": -0.13}, "work_function_eV": {"clean": 5.29, "with_it": 4.08}, "d_band_centre_of_the_bonded_atoms_when_clean_eV": -1.46, "largest_move_of_a_slab_atom_Å": 0.15, "wavenumbers_cm-1": "58 63 78 103 119 131 134 176 188 193 240 241 262 266 299 311 342 377 420 425 467 484 537 564 631 646 745 755 768 844 857 861 904 931 945 958 1000 1014 1027 1043 1119 1127 1133 1209 1229 1275 1305 1350 1350 1360 1367 1379 1399 1404 1407 1419 1425 1427 1436 2769 2780 2884 2903 2905 2940 2942 2946 2964 3024 3028 3091 3093", "poses_and_their_eV_above_it_on_the_structures_mesh": [["Ru to 3 Ru; C to 1 Ru (×5)", 0.0], ["Ru to 3 Ru; C to 1 Ru (×4); C to 2 Ru", 0.04], ["Ru to 3 Ru; C to 1 Ru (×5)", 0.04], ["Ru to 3 Ru; C to 1 Ru (×5)", 0.2]], "structure_Å": "Ru1 0.00 0.00 1.79; C2 6.48 -3.73 2.98; H3 7.45 -3.26 2.76; H4 6.28 -3.61 4.06; H5 6.57 -4.81 2.76; C6 5.37 -3.10 2.17; C7 5.31 -1.65 2.07; H8 6.22 -1.10 2.35; C9 4.07 -0.92 2.21; H10 4.15 0.09 2.60; C11 2.80 -1.62 2.34; C12 1.60 -0.93 2.88; C13 0.58 -1.80 3.62; H14 0.90 -2.00 4.65; H15 0.36 -2.75 3.11; H16 -0.40 -1.27 3.72; C17 1.83 0.38 3.63; H18 2.55 1.05 3.13; H19 2.15 0.20 4.67; H20 0.88 0.97 3.72; C21 2.84 -3.07 2.21; H22 2.00 -3.65 2.60; C23 4.09 -3.77 2.07; H24 4.08 -4.84 2.35; Ru(s) -1.35 -0.92 0.06; Ru(s) 1.54 -0.89 0.03; Ru(s) 0.13 1.64 0.06; Ru(s) 5.56 -3.21 0.04; Ru(s) 4.18 -0.81 0.04; Ru(s) 2.79 -3.22 0.03"}, "notes_on_the_results": {"doubts": ["It has a ring that lies on the slab, and holds its Ru by only one carbon, so it's well on the way to splitting."]}, "run_times": ["a search for a fragment's poses with the learned potential PET-MAD (124 atoms): 1,093 s on 16 vCPUs (AMD EPYC).", "relaxations with a learned potential, and not DFT (124 atoms): 36 s on one shared H100.", "rev-vdW-DF2 relaxation of a slab, 5 runs (100 to 124 atoms): 82 to 741 s each on 16 vCPUs (AMD EPYC).", "rev-vdW-DF2 single point on a slab, with a search for lower electronic states, 4 runs (100 to 124 atoms): 47 to 1,104 s each on 16 vCPUs (AMD EPYC).", "r²SCAN+rVV10 single point on a slab, with a search for lower electronic states, 2 runs (100 to 124 atoms): 266 to 586 s each on 16 vCPUs (AMD EPYC).", "optB88-vdW single point on a slab, with a search for lower electronic states, 2 runs (100 to 124 atoms): 78 to 117 s each on 16 vCPUs (AMD EPYC).", "RPBE single point on a slab, with a search for lower electronic states, 2 runs (100 to 124 atoms): 54 to 131 s each on 16 vCPUs (AMD EPYC).", "rev-vdW-DF2 force constants of an adsorbate by finite differences in the DFT code, 4 runs (124 atoms): 1,347 to 1,700 s each on 16 vCPUs (AMD EPYC)."]}